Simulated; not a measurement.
{"material": "amorphous SiO₂/largely crystalline HfO₂ with an oxide layer of La, at 3.6×10¹⁴ cations/cm²", "family": "thinner and thicker dipole layers between amorphous silica and largely crystalline hafnia", "design": {"dopant": "La", "codopant": null, "share": 50, "cations": 4}, "added_cations_1e14_per_cm2": {"La": 3.63}, "method": "Learned potentials made this structure. NEP89 quenched the two films, and PET-MAD relaxed them, and then, with every mass set to 25 u, melted the middle of the stack at 5000 K, held it at 3200 K for 4.5 ps, cooled it to 1400 K in 9 ps and then to 100 K, and relaxed it. r²SCAN at 500 eV (PAW, Γ point, dipole correction) then relaxed it for up to 12 steps, towards 0.12 eV/Å. Atoms tagged 0 stayed where the potentials put them, and those tagged 2 moved as one body. The undoped stacks' and crystalline oxides' values were calculated beforehand in the DFT code, with the same PAW files. A threshold shift is the vacuum step of a blank, which is the same stack with a layer of HfO₂, less this stack's. The blank's layer has as many cations as this one. What HSE06 adds to the blank is taken from a blank with eight. No cell was tested for whether bonds still join the silica to the hafnia.", "check_against_measurements": "At this dose the method failed its check. With La, Al and Y, mean shifts from the blank were 0.165 V off, where predicting no shift gives 0.166, though the three came out in the measured order. From the stack with no layer, which wasn't the check's zero, they were 0.05 V off. The measured values were interpolated or scaled from other doses, and the other elements and quantities are unchecked at this one. Measured with La alone, in other stacks: −55 mV for each 10¹⁴/cm² (Suarez-Segovia et al., IEEE Electron Device Letters), and −0.35 V from a cap of unknown dose (Sato et al., VLSI Symposium 2008).", "limits": "There is no silicon channel, gate metal or fixed charge, and the layer was put at the interface by hand. The potentials have no explicit long-range electrostatics. PET-MAD's energies favour large dipoles more than r²SCAN's do, so it probably exaggerates differences between layers. The slab's free faces can set its gap. The melt's height is fixed by an assumed volume for each oxide, which the added thickness mostly repeats.", "note": "This is one small glass. Its step scatters from glass to glass by 0.6 to 1.2 V, depending on the layer, so only the mean of many is a prediction. A state's shares are as the DFT code divides it among the atoms, and another division would give other shares.", "zero_of_the_shifts": "The blank only adds HfO₂ to HfO₂, which should shift nothing, yet its vacuum step lies 0.21 ± 0.05 V from that of the stack with no layer, for an unknown cause. So the zero of these shifts is unsure by about that much, and those from the blank were mostly more negative than the measured ones.", "threshold_shift_of_all_cells_V": {"mean": -0.358, "standard_error": 0.069, "cells": 128, "mean_from_the_stack_with_no_layer": -0.145}, "r2SCAN": {"vacuum_step_hafnia_less_silica_eV": -2.095, "slab_gap_eV": 4.156, "highest_filled_state_shares": {"O": 0.92, "Si": 0.04, "Hf": 0.0, "La": 0.03}, "lowest_empty_state_shares": {"O": 0.4, "Si": 0.0, "Hf": 0.6, "La": 0.01}, "threshold_shift_V": 0.684, "largest_force_left_eV_per_angstrom": 0.088, "dopants": {"La": {"effective_coordination_number": 5.03, "oxygen_bond_angstrom": 2.385, "share_of_its_oxygens_on_Si": 0.47, "share_of_its_oxygens_on_Hf": 0.74}}, "Si_O_Si_bridges": 41, "oxygens_on_one_Si": 16, "O_O_bonds": 0}, "structure_from_the_learned_potentials": {"cell_angstrom": [10.5, 10.5, 28.0], "elements": "O Si O Si O O Si Si O Si O Si O O O O Si O O O O Si Si O O O Si O O O O O Si O O O O Si O O O O Si O O Si Si Si O O O Si O O Si O O O O O O Si Si O O O O O Si Si Si Si O Hf O O Hf O O O Hf Hf O O O Hf O Hf O Hf O O Hf O O O O Hf O O O O O Hf Hf O O Hf Hf O O Hf Hf O Hf O O Hf O O O O O O O O Hf O Hf O Hf O O O O O O Hf O O O Hf Hf Hf La La O La O La O O O O", "tags": "0011100001111100010101111001100101010111011010111111001101100000000000111122222221121211112122221211111121212222222221211112222111221212111121111111111111", "positions_angstrom": [[10.264, 2.8, 5.354], [2.263, 7.018, 6.898], [2.499, 2.952, 13.251], [3.77, 7.824, 14.607], [8.241, 5.712, 13.585], [3.798, 2.827, 8.143], [10.419, 5.594, 7.393], [8.931, 3.667, 5.862], [3.517, 6.931, 5.895], [2.317, 2.297, 14.735], [4.514, 1.137, 10.042], [3.763, 2.574, 9.769], [5.67, 5.294, 12.213], [4.234, 8.946, 9.873], [2.628, 7.058, 8.478], [5.298, 7.05, 7.719], [6.586, 6.3, 8.311], [0.191, 9.874, 13.225], [7.691, 7.498, 8.376], [8.935, 6.414, 10.505], [1.378, 5.684, 6.715], [1.431, 9.719, 14.3], [4.152, 9.561, 17.513], [9.09, 2.678, 9.868], [8.641, 0.574, 12.026], [4.754, 1.205, 6.202], [3.985, 2.627, 6.538], [6.527, 10.006, 10.72], [0.56, 0.162, 10.788], [5.816, 10.239, 8.172], [1.142, 0.468, 5.984], [3.121, 8.228, 17.911], [9.658, 3.0, 8.424], [3.836, 6.34, 15.192], [2.437, 2.69, 5.99], [0.274, 2.029, 12.433], [10.167, 6.987, 8.17], [5.001, 5.355, 10.763], [4.535, 3.85, 10.394], [5.153, 0.441, 17.152], [7.506, 3.908, 5.076], [1.753, 8.353, 10.45], [5.255, 10.209, 9.717], [3.308, 9.922, 7.294], [6.219, 0.3, 13.219], [5.055, 7.336, 6.132], [0.639, 9.384, 9.832], [9.062, 7.413, 9.282], [6.233, 5.724, 9.766], [2.472, 8.521, 13.872], [9.609, 8.839, 9.818], [1.52, 3.046, 11.941], [1.452, 8.335, 6.39], [1.031, 9.946, 8.39], [3.149, 7.722, 9.866], [2.342, 2.551, 10.594], [5.306, 8.948, 5.908], [0.782, 4.443, 11.769], [3.813, 6.476, 10.68], [5.923, 6.235, 5.266], [10.247, 4.506, 8.576], [1.723, 9.815, 6.969], [6.281, 4.722, 5.837], [6.855, 5.044, 7.327], [4.933, 3.802, 5.909], [8.547, 2.899, 7.245], [9.44, 5.187, 6.172], [0.447, 2.175, 7.839], [0.943, 2.064, 6.269], [4.836, 10.209, 6.866], [10.262, 0.535, 12.112], [7.298, 10.172, 12.132], [7.701, 8.814, 12.977], [6.283, 5.859, 13.982], [0.62, 6.467, 22.86], [0.615, 8.908, 22.922], [9.37, 2.521, 22.499], [2.366, 6.516, 20.902], [4.116, 6.466, 22.859], [2.367, 1.268, 20.918], [2.366, 7.762, 22.491], [2.456, 1.352, 18.846], [7.726, 7.876, 19.031], [9.366, 9.241, 21.109], [7.271, 10.196, 15.783], [5.869, 2.52, 22.5], [0.664, 0.136, 19.295], [2.292, 6.621, 18.772], [0.617, 7.874, 18.85], [6.253, 9.09, 14.488], [5.864, 6.52, 20.901], [0.802, 2.591, 18.625], [0.619, 5.103, 21.384], [2.367, 3.986, 21.102], [7.618, 8.909, 22.924], [0.618, 3.665, 22.918], [9.202, 2.887, 17.192], [9.367, 7.764, 22.492], [7.527, 0.177, 19.133], [4.143, 5.761, 19.145], [5.005, 7.769, 13.516], [6.195, 5.604, 17.273], [4.122, 10.482, 19.269], [7.702, 9.376, 17.586], [4.117, 10.355, 21.4], [9.469, 0.102, 17.433], [9.37, 6.516, 20.905], [9.356, 1.565, 18.791], [7.618, 10.356, 21.402], [5.869, 3.991, 21.105], [7.619, 1.223, 22.877], [2.368, 2.518, 22.5], [0.617, 10.355, 21.401], [9.371, 3.986, 21.1], [7.621, 5.103, 21.381], [0.621, 1.221, 22.876], [4.115, 8.907, 22.92], [0.633, 9.419, 17.567], [4.119, 1.221, 22.875], [2.033, 5.398, 17.207], [9.335, 5.402, 17.128], [1.285, 3.096, 15.712], [7.606, 2.684, 19.165], [5.868, 9.245, 21.112], [7.621, 3.666, 22.915], [5.868, 1.272, 20.918], [5.867, 7.763, 22.491], [0.709, 9.049, 15.575], [5.719, 1.582, 18.76], [5.61, 8.611, 17.885], [4.117, 5.102, 21.383], [2.366, 9.241, 21.109], [7.692, 5.389, 19.292], [9.368, 1.267, 20.919], [2.511, 0.006, 17.319], [7.616, 6.468, 22.855], [7.103, 7.439, 15.234], [0.459, 4.072, 17.301], [0.509, 5.317, 19.227], [2.032, 0.691, 14.515], [4.117, 3.664, 22.916], [7.639, 4.113, 17.707], [9.396, 6.728, 18.718], [5.969, 6.813, 18.81], [5.918, 1.848, 15.098], [9.246, 7.485, 14.558], [3.966, 2.647, 18.724], [4.176, 4.507, 16.655], [6.134, 2.863, 17.168], [9.064, 4.42, 11.388], [3.764, 2.436, 15.441], [5.989, 4.171, 14.877], [9.296, 8.115, 17.073], [4.35, 9.032, 15.641]]}, "structure_after_r2SCAN": {"cell_angstrom": [10.5, 10.5, 28.0], "elements": "O Si O Si O O Si Si O Si O Si O O O O Si O O O O Si Si O O O Si O O O O O Si O O O O Si O O O O Si O O Si Si Si O O O Si O O Si O O O O O O Si Si O O O O O Si Si Si Si O Hf O O Hf O O O Hf Hf O O O Hf O Hf O Hf O O Hf O O O O Hf O O O O O Hf Hf O O Hf Hf O O Hf Hf O Hf O O Hf O O O O O O O O Hf O Hf O Hf O O O O O O Hf O O O Hf Hf Hf La La O La O La O O O O", "tags": "0011100001111100010101111001100101010111011010111111001101100000000000111122222221121211112122221211111121212222222221211112222111221212111121111111111111", "positions_angstrom": [[10.264, 2.8, 5.354], [2.263, 7.018, 6.898], [2.485, 3.068, 13.184], [3.758, 7.935, 14.549], [8.325, 5.796, 13.53], [3.798, 2.827, 8.143], [10.419, 5.594, 7.393], [8.931, 3.667, 5.862], [3.517, 6.931, 5.895], [2.327, 2.42, 14.666], [4.513, 1.137, 10.046], [3.778, 2.578, 9.76], [5.689, 5.325, 12.209], [4.233, 8.946, 9.872], [2.628, 7.058, 8.478], [5.298, 7.05, 7.719], [6.586, 6.3, 8.311], [0.173, 9.985, 13.205], [7.691, 7.498, 8.376], [8.897, 6.447, 10.498], [1.378, 5.684, 6.715], [1.448, 9.844, 14.237], [4.145, 9.695, 17.411], [9.09, 2.672, 9.866], [8.649, 0.642, 11.962], [4.754, 1.205, 6.202], [3.985, 2.627, 6.538], [6.537, 10.02, 10.683], [0.593, 0.19, 10.765], [5.816, 10.239, 8.172], [1.142, 0.468, 5.984], [3.135, 8.355, 17.856], [9.658, 3.0, 8.424], [3.72, 6.472, 15.165], [2.437, 2.69, 5.99], [0.269, 2.11, 12.37], [10.167, 6.987, 8.17], [5.001, 5.359, 10.762], [4.547, 3.844, 10.416], [5.128, 0.586, 17.069], [7.506, 3.908, 5.076], [1.753, 8.352, 10.459], [5.245, 10.214, 9.705], [3.308, 9.922, 7.294], [6.245, 0.374, 13.16], [5.055, 7.336, 6.132], [0.65, 9.389, 9.833], [9.063, 7.432, 9.27], [6.225, 5.719, 9.76], [2.51, 8.686, 13.777], [9.621, 8.847, 9.829], [1.526, 3.108, 11.862], [1.452, 8.335, 6.39], [1.031, 9.946, 8.39], [3.148, 7.72, 9.867], [2.344, 2.555, 10.552], [5.306, 8.948, 5.908], [0.809, 4.506, 11.654], [3.81, 6.474, 10.684], [5.923, 6.235, 5.266], [10.247, 4.506, 8.576], [1.723, 9.815, 6.969], [6.281, 4.722, 5.837], [6.855, 5.044, 7.327], [4.933, 3.802, 5.909], [8.547, 2.899, 7.245], [9.44, 5.187, 6.172], [0.447, 2.175, 7.839], [0.943, 2.064, 6.269], [4.836, 10.209, 6.866], [10.266, 0.614, 12.049], [7.316, 10.233, 12.073], [7.716, 8.88, 12.922], [6.386, 5.95, 13.921], [0.601, 6.625, 22.771], [0.596, 9.067, 22.833], [9.35, 2.679, 22.41], [2.346, 6.674, 20.812], [4.096, 6.624, 22.769], [2.348, 1.427, 20.828], [2.346, 7.92, 22.401], [2.434, 1.487, 18.757], [7.714, 8.012, 18.947], [9.347, 9.399, 21.019], [7.238, 10.311, 15.724], [5.849, 2.679, 22.41], [0.65, 0.274, 19.208], [2.286, 6.757, 18.684], [0.609, 8.001, 18.767], [6.267, 9.169, 14.426], [5.844, 6.678, 20.812], [0.78, 2.724, 18.537], [0.6, 5.262, 21.294], [2.347, 4.145, 21.013], [7.598, 9.067, 22.834], [0.598, 3.824, 22.829], [9.179, 3.02, 17.1], [9.347, 7.923, 22.403], [7.513, 0.327, 19.051], [4.131, 5.892, 19.065], [5.027, 7.825, 13.499], [6.174, 5.761, 17.183], [4.106, 10.633, 19.191], [7.7, 9.51, 17.52], [4.098, 10.514, 21.31], [9.455, 0.242, 17.349], [9.35, 6.675, 20.816], [9.33, 1.714, 18.698], [7.599, 10.515, 21.313], [5.849, 4.15, 21.015], [7.599, 1.382, 22.787], [2.348, 2.677, 22.411], [0.598, 10.514, 21.311], [9.351, 4.145, 21.011], [7.601, 5.261, 21.292], [0.601, 1.38, 22.787], [4.096, 9.065, 22.831], [0.616, 9.549, 17.501], [4.099, 1.379, 22.786], [2.011, 5.518, 17.144], [9.33, 5.543, 17.027], [1.295, 3.213, 15.65], [7.594, 2.84, 19.077], [5.849, 9.403, 21.023], [7.601, 3.824, 22.825], [5.848, 1.431, 20.828], [5.847, 7.921, 22.401], [0.751, 9.15, 15.518], [5.689, 1.722, 18.678], [5.608, 8.763, 17.81], [4.097, 5.261, 21.294], [2.347, 9.4, 21.02], [7.671, 5.529, 19.194], [9.349, 1.426, 20.83], [2.506, 0.125, 17.24], [7.596, 6.627, 22.765], [7.152, 7.547, 15.167], [0.443, 4.205, 17.221], [0.478, 5.448, 19.145], [2.031, 0.818, 14.468], [4.097, 3.822, 22.827], [7.609, 4.255, 17.599], [9.381, 6.858, 18.626], [5.945, 6.956, 18.72], [5.946, 1.946, 15.033], [9.31, 7.621, 14.489], [3.93, 2.784, 18.645], [4.159, 4.628, 16.574], [6.095, 2.999, 17.112], [9.088, 4.448, 11.34], [3.785, 2.577, 15.343], [6.135, 4.283, 14.863], [9.303, 8.259, 17.001], [4.352, 9.148, 15.579]]}, "run_times": ["melt and quench of 2 cells with the learned potential PET-MAD, 64 runs (154 atoms): 1,943 to 4,357 s each on 4 vCPUs (AMD EPYC, Intel Xeon).", "r²SCAN relaxation, 128 runs (154 atoms): 103 to 865 s each on 16 vCPUs (AMD EPYC, Intel Xeon).", "HSE06 single point, 4 runs (154 atoms): 361 to 417 s each on 16 vCPUs (AMD EPYC)."]}